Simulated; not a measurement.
{"formula": "CuInHfS4", "space_group": "Imma", "property": "point defect", "of": {"defect": "Mg on Cu's site"}, "method": {"name": "r²SCAN supercell at one k-point, searched from several starting structures in PBEsol, corrected for its size, and set against HSE06's band edges", "program": "VASP 6.6.1, with our DFT code for the band edges and the permittivity, and pydefect 0.10.1 for the correction"}, "notes": ["Only the nearest neighbours are listed, so longer bonds may be left out.", "The remaining notes are on the crystal's structure and ground state.", "r²SCAN puts Cu's and Ag's filled d levels too high, so such a compound's gap is typically 0.6 to 1.1 eV too narrow, and can close."], "caution": "Some of these results are doubtful; see the notes after them.", "values": {"host_band_gap_eV": 1.3, "stable_charges": [1, 0], "further_charges_may_be_stable": true, "transition_levels": [{"charges": "+1/0", "above_valence_band_eV": 1.29, "below_conduction_band_eV": 0.01, "kind": "shallow donor"}], "formation_energy_with_fermi_level_at_valence_band_top_eV": {"+1": -1.0, "0": 0.28}, "formation_energy_with_fermi_level_in_mid_gap_eV": -0.36, "growth_for_these_energies": {"favours_the_defect": "most", "chemical_potentials_from_elements_at_0_K_eV": {"Mg": -2.2, "Cu": 0.0}, "in_equilibrium_with": ["the phases into which the crystal would decompose, in its place", "elemental Cu", "solid CuInS₂ from the Materials Project", "solid MgIn₂S₄ from the Materials Project"]}}, "structure": {"cell": {"a": 7.321, "b": 7.398, "c": 10.643}, "sites": [["Cu", "4e", 0, 0.25, 0.6203], ["In", "4a", 0, 0, 0], ["Hf", "4c", 0.25, 0.25, 0.25], ["S", "8h", 0, 0.0093, 0.2546], ["S", "8i", 0.2469, 0.25, 0.0085]], "relaxed_in": "r²SCAN", "starting_structure": "a calculated one from the Alexandria database"}, "ground_state": {"method": "r²SCAN", "program": "our DFT code", "energy_above_hull_meV_per_atom": 26, "magnetic_order": "none"}, "notes_on_the_results": {"notes": ["Charges from +1 to −1 were calculated, in a supercell of 56 atoms whose images lie 10.4 Å apart. There, at one mean-value k-point, away from Γ, VASP relaxed ten defect structures with PBEsol, and then, with r²SCAN, the best at each charge that the defect held. A relaxation stops, often at its first step in the second functional, once it is predicted to gain under 4 meV more in the first or 8 meV in the second, and that gain is counted. One that runs out of steps may have up to 50 meV left. The size correction (after Kumagai and Oba) uses a static permittivity of 16 to 31 by axis, from our DFT code's perturbation theory with r²SCAN. That functional gives this crystal a direct gap of only 0.54 eV, so the permittivity is a rough one, from a coarse k-mesh that avoids the points of high symmetry.", "Aligned by the mean electrostatic potential, HSE06's valence-band top lies 0.60 eV below r²SCAN's, and its conduction-band bottom 0.14 eV above r²SCAN's, whose gap is 0.56 eV with the supercell's settings. These values leave out spin–orbit coupling, which hardly changes the ground state's gap. Unless it is said below, a deep level stays put while those edges move, so its depth changes by that edge's shift.", "The level (+1/0) is shallow: no deeper state of its electron was found by a search that began in PBEsol, and a hydrogen-like model with a calculated band mass of 0.36 free-electron masses binds it by roughly 0.01 eV.", "At a charge of +1, it has 4 S at 2.42 Å, where Cu had 4 S at 2.31 to 2.34 Å.", "These energies put the crystal 26 meV per atom above its competing phases of other formulas, which is within the functional's error, so it is taken as level with them, which narrows the chemical potentials' range or fixes them.", "At a charge of −1 the extra electrons spread widely from each of the search's usual starting structures that settled in PBEsol, whose conduction band lies too low. So four distorted starting structures were relaxed again at a k-point where that band lies 0.36 eV higher. None gave a settled structure with those electrons localised in the gap. A DX centre isn't ruled out.", "With the Fermi level less than 1.00 eV above the valence-band top its energy is below zero, so it would form until it had pushed the Fermi level back."], "on_the_method": {"known_error": "Twenty donors' levels were 0.15 eV from measured ones on average, but the seven deeper than 0.1 eV were 0.4 off and the worst 1.4; formation energies were 0.5 eV off for Schottky and Frenkel pairs, nearly all in halides, and a like calculation of neutral oxygen vacancies was 0.8 eV off."}}, "run_times": {"this_property": ["Our DFT code, r²SCAN single point (14 atoms, 45 k-points): 16 s on 4 vCPUs (Intel Xeon).", "Our DFT code, HSE06 single point (14 atoms, 4×4×4 k-mesh): 1.7 min on 16 vCPUs (Intel Xeon).", "Our DFT code, r²SCAN single point with band energies (14 atoms, 4×4×4 k-mesh, bands at 4 k-points): 14 s on 4 vCPUs (Intel Xeon).", "Our DFT code, r²SCAN DFPT permittivity and Born charges with their ground state (14 atoms, 3×3×3 k-mesh): 4.8 min on 16 vCPUs (Intel Xeon).", "Our DFT code, r²SCAN DFPT Γ-point phonons with their ground state (14 atoms, 3×3×3 k-mesh): 13 min on 16 vCPUs (Intel Xeon).", "pydefect, finite-size charge corrections, 9 runs: 2 to 3 s each on 4 vCPUs (AMD EPYC), summing to 21 s.", "Its runs, timed or not, include those on the perfect crystal, and any on an element, but not those behind its hull of competing phases."]}}